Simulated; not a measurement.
{"formula": "C13H11CuN3O5S", "space_group": "P1", "property": "effective masses", "method": {"name": "r²SCAN+rVV10 without spin–orbit coupling or phonons, as the bare bands' conductivity masses, averaged over each edge's carriers at 300 K", "program": "The DFT code and BoltzTraP2 26.3.1"}, "notes": ["A carrier's mass is the harmonic mean over directions.", "The distance to the next band is the least at one k-point, among the states within 0.1 eV of the edge.", "A density-of-states mass is that of one band with both spins which would hold as many carriers.", "The moments are held in their order, which a real crystal may have lost at 300 K. Another order, even of nearly the same energy, can halve or double a heavy mass.", "Values are capped at 50 mₑ. A heavier mass is only rough, and the interpolation's noise can make it far too light.", "Coordinates of k are in the reciprocal axes of the conventional cell.", "The remaining notes are on the crystal's structure and ground state.", "Without a U, the gap in r²SCAN+rVV10 of a compound with moments on an open d shell can be several times too narrow.", "r²SCAN+rVV10 can choose the wrong magnetic order, or give one to a crystal that really has none."], "caution": "Some of these results are doubtful; see the notes after them.", "structure": {"cell": {"a": 7.573, "b": 9.22, "c": 10.814, "alpha": 106.62, "beta": 101.2, "gamma": 90.55}, "sites": [["Cu", "1a", -0.0007, 0.0004, -0.0023], ["Cu", "1a", 0.456, 0.3597, 0.8378], ["C", "1a", 0.0154, 0.3615, 0.3505], ["C", "1a", 0.0445, 0.2249, 0.2638], ["C", "1a", 0.1391, 0.5376, 0.9854], ["C", "1a", 0.2316, 0.9224, 0.659], ["C", "1a", 0.2371, 0.8877, 0.5265], ["C", "1a", 0.3049, 0.0628, 0.7422], ["C", "1a", 0.3125, 0.1046, 0.8868], ["C", "1a", 0.3144, 0.9948, 0.4813], ["C", "1a", 0.3833, 0.1336, 0.5705], ["C", "1a", 0.4065, 0.4478, 0.1585], ["C", "1a", 0.4198, 0.2946, 0.0894], ["C", "1a", 0.4484, 0.4993, 0.2958], ["C", "1a", 0.4803, 0.1968, 0.1649], ["C", "1a", 0.5064, 0.4003, 0.3684], ["C", "1a", 0.5235, 0.2495, 0.3013], ["C", "1a", 0.5976, 0.8183, 0.8484], ["C", "1a", 0.7545, 0.8404, 0.5394], ["C", "1a", 0.778, 0.9339, 0.4628], ["C", "1a", 0.7816, 0.8986, 0.6761], ["C", "1a", 0.8284, 0.2491, 0.9386], ["C", "1a", 0.8341, 0.086, 0.5259], ["C", "1a", 0.8331, 0.0534, 0.7409], ["C", "1a", 0.8558, 0.4326, 0.1651], ["C", "1a", 0.86, 0.1455, 0.6617], ["C", "1a", 0.8898, 0.2934, 0.0849], ["C", "1a", 0.9208, 0.4672, 0.3], ["O", "1a", 0.0339, 0.7601, 0.2436], ["O", "1a", 0.1115, 0.8981, 0.1283], ["O", "1a", 0.1884, 0.4622, 0.6874], ["O", "1a", 0.2556, 0.0097, 0.9342], ["O", "1a", 0.3207, 0.5934, 0.5889], ["O", "1a", 0.4822, 0.5576, 0.9731], ["O", "1a", 0.4816, 0.4713, 0.7095], ["O", "1a", 0.7495, 0.341, 0.8859], ["O", "1a", 0.8296, 0.8746, 0.1429], ["O", "1a", 0.9484, 0.797, 0.8691], ["N", "1a", 0.3254, 0.5104, 0.6608], ["N", "1a", 0.3786, 0.1661, 0.6982], ["N", "1a", 0.3845, 0.2463, 0.9521], ["N", "1a", 0.8668, 0.1075, 0.8781], ["N", "1a", 0.9836, 0.1924, 0.1339], ["N", "1a", 0.9875, 0.8426, 0.1728], ["H", "1a", 0.0669, 0.3851, 0.4555], ["H", "1a", 0.0514, 0.5534, 0.0561], ["H", "1a", 0.1084, 0.6151, 0.9259], ["H", "1a", 0.1195, 0.1391, 0.2973], ["H", "1a", 0.1299, 0.4204, 0.9239], ["H", "1a", 0.1741, 0.8433, 0.7], ["H", "1a", 0.1826, 0.7787, 0.4592], ["H", "1a", 0.3218, 0.9703, 0.3783], ["H", "1a", 0.4453, 0.2216, 0.5415], ["H", "1a", 0.4358, 0.618, 0.3451], ["H", "1a", 0.4946, 0.0791, 0.1154], ["H", "1a", 0.4724, 0.7971, 0.775], ["H", "1a", 0.5398, 0.4414, 0.4751], ["H", "1a", 0.5729, 0.1707, 0.3555], ["H", "1a", 0.5972, 0.7459, 0.9123], ["H", "1a", 0.6218, 0.9375, 0.905], ["H", "1a", 0.7166, 0.7202, 0.4947], ["H", "1a", 0.7587, 0.8884, 0.3565], ["H", "1a", 0.7814, 0.5107, 0.1202], ["H", "1a", 0.8605, 0.1599, 0.4686], ["H", "1a", 0.9035, 0.2641, 0.7081], ["H", "1a", 0.8997, 0.5764, 0.3647], ["S", "1a", 0.3641, 0.5901, 0.0771], ["S", "1a", 0.7754, 0.7615, 0.7622]], "relaxed_in": "r²SCAN+rVV10", "starting_structure": "a measured one from the Crystallography Open Database"}, "values": {"electron_mass_mₑ": "over 50", "electron_masses_by_direction_mₑ": {"at 3° from b": "over 50", "at 12° from the normal to the ab plane": "over 50", "normal to the bc plane": "over 50"}, "electron_density_of_states_mass_mₑ": 17, "effective_density_of_conduction_states_at_300_K_per_cm3": 1.7e+21, "conduction_bottom_at": "zone-boundary point k = (0.5, −0.5, 0)", "distance_to_the_next_conduction_band_of_its_spin_eV": 0.68, "distance_to_the_conduction_bottom_of_the_other_spin_eV": 0.01, "hole_mass_mₑ": "over 50", "hole_masses_by_direction_mₑ": {"at 6° from c": "over 50", "at 13° from the normal to the ac plane": "over 50", "at 9° from the normal to the bc plane": "over 50"}, "hole_density_of_states_mass_mₑ": 12, "effective_density_of_valence_states_at_300_K_per_cm3": 1e+21, "valence_top_at": "Γ", "distance_to_the_next_valence_band_of_its_spin_eV": 0.09, "distance_to_the_valence_top_of_the_other_spin_eV": 0.02}, "ground_state": {"method": "r²SCAN+rVV10", "program": "dft", "energy_above_hull_meV_per_atom": 383, "magnetic_order": "ferrimagnetic", "kind_of_order_is_decided_in_this_method": false}, "notes_on_the_results": {"notes": ["Electrons, whose edge lies at the zone-boundary point k = (0.5, −0.5, 0): 130 mₑ at 3° from b, 250 at 12° from the normal to the ab plane and 3900 normal to the bc plane, with a harmonic mean of 260. Their density-of-states mass, that of one band with both spins which would hold as many carriers as all their valleys do, is 16.7 mₑ. At the edge's own wavevector, the next band of its spin lies 0.80 eV higher. Among the states within 0.1 eV of the edge, that vertical distance falls to about 0.68 eV. The other spin's edge lies about 0.01 eV higher.", "Holes, whose edge lies at Γ: 66 mₑ at 6° from c, 120 at 13° from the normal to the ac plane and 280 at 9° from the normal to the bc plane, with a harmonic mean of 110. Their density-of-states mass, that of one band with both spins which would hold as many carriers as all their valleys do, is 11.9 mₑ. At the edge's own wavevector, the next band of its spin lies 0.13 eV lower. Among the states within 0.1 eV of the edge, that vertical distance falls to about 0.09 eV. The other spin's edge lies about 0.02 eV lower.", "HSE06 puts the conduction bottom at zone-boundary point k = (0, 0.5, −0.5), so the electrons' masses may differ from these.", "The gap of these bands, 1.70 eV, is well under HSE06's, 3.52, but HSE06 can overstate the gaps of such compounds, so either may be the nearer.", "The remaining notes are on the crystal's structure and ground state.", "The magnetic order is undecided, since the lowest states are too close to rank with confidence. Its opposed Cu moments are equal, as in an antiferromagnet, and it counts as ferrimagnetic only because no symmetry relates their sites."], "on_the_method": {"known_error": "We have no test on magnets or on bands as narrow as its electrons' and holes', whose masses depend strongly on the functional, and whose real carriers often hop as small polarons."}}, "run_times": {"this_property": ["r²SCAN+rVV10 single point with band energies, 4 runs (68 atoms, 80 k-points, spin-polarised): from 2.8 min (bands at 40 k-points) to 8.7 min (bands at 320 k-points) on 16 vCPUs (AMD EPYC), summing to 23 min.", "BoltzTraP2, band interpolation and Boltzmann transport (68 atoms, 8 bands, 50 irreducible k-points): 3 s on 4 vCPUs (AMD EPYC).", "Together these used 6.2 vCPU-hours."]}}